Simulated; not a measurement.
{"formula": "ZnRh2O4", "space_group": "Fd-3m", "property": "phonon spectrum", "method": {"name": "harmonic phonons by finite displacements in r²SCAN", "program": "The DFT code for the forces and phonopy 4.13 for the interpolation, with our own scripts for the force constants and sums", "known_error": "In our tests of r²SCAN on insulators without moments, the highest optical frequency at Γ, without any longitudinal shift, was typically 1.3% from the measured one (91 crystals) and the entropy at 298 K 1.2% (62), with nine in ten within about 6 and 4%, but one soft polar mode was 30% too low."}, "notes": ["The force constants are from frozen waves at 3 distinct wavevectors, on a superlattice that is at least 12 Å across.", "The LO–TO splitting is from Born charges and ε∞ found by perturbation theory with r²SCAN.", "The optical frequencies at Γ are without the shift of the longitudinal modes.", "The sums over the modes are given whether or not the crystal survives to each temperature, and leave out anharmonicity and thermal expansion.", "An instability between the calculated wavevectors could be missed, as could a weak one to a uniform strain.", "The Debye temperature is that of a Debye spectrum with the same mean frequency, and can lie far from the usual one, which rests on the sound waves.", "The dispersion's lines are in the reciprocal axes of the conventional cell, and run from Γ up to the wave that doubles the primitive cell. A point with * is interpolated, which is least sure for the lowest branches, and can make a real mode imaginary. At ζ = 0 the longitudinal modes have their shift for that direction.", "The remaining notes are on the crystal's structure and ground state.", "The gap of an oxide of Zn, Cd, In or tetravalent Sn in r²SCAN is often half the real one."], "values": {"has_imaginary_modes": false, "highest_frequency_cm-1": 628, "optical_frequencies_at_gamma_cm-1": [170, 170, 170, 176, 176, 176, 184, 184, 184, 289, 289, 301, 301, 301, 386, 464, 464, 472, 472, 472, 478, 478, 478, 484, 484, 500, 500, 500, 530, 530, 530, 559, 559, 559, 566, 566, 566, 602, 619], "highest_longitudinal_frequency_at_gamma_cm-1": 626, "frequencies_at_zone_boundary_cm-1": {"L": [92, 92, 125, 125, 159, 167, 175, 175, 182, 195, 220, 220, 237, 237, 239, 295, 295, 355, 447, 448, 448, 455, 455, 492, 492, 509, 509, 509, 527, 527, 528, 530, 530, 547, 555, 555, 561, 561, 579, 599, 602, 628], "X": [118, 118, 134, 134, 159, 159, 167, 167, 218, 218, 224, 224, 231, 231, 233, 233, 318, 318, 443, 443, 468, 468, 470, 470, 498, 498, 507, 507, 507, 507, 537, 537, 538, 538, 549, 549, 572, 572, 595, 595, 602, 602]}, "dispersion_cm-1": {"(ζ, 0, 0)": {"ζ = 0": [0, 0, 0, 170, 170, 170, 176, 176, 184, 184, 184, 184, 289, 289, 301, 301, 302, 386, 464, 464, 472, 472, 472, 478, 478, 478, 484, 484, 500, 500, 500, 530, 530, 559, 559, 559, 566, 566, 566, 602, 619, 626], "ζ = 1/2*": [64, 64, 117, 154, 154, 163, 177, 177, 180, 195, 195, 197, 272, 273, 273, 276, 302, 357, 452, 452, 453, 463, 463, 483, 494, 494, 494, 503, 512, 512, 527, 529, 529, 552, 557, 557, 567, 567, 577, 592, 612, 623], "ζ = 1": [118, 118, 134, 134, 159, 159, 167, 167, 218, 218, 224, 224, 231, 231, 233, 233, 318, 318, 443, 443, 468, 468, 470, 470, 498, 498, 507, 507, 507, 507, 537, 537, 538, 538, 549, 549, 572, 572, 595, 595, 602, 602]}, "(ζ, ζ, 0)": {"ζ = 0": [0, 0, 0, 170, 170, 170, 176, 176, 184, 184, 184, 184, 289, 289, 301, 301, 302, 386, 464, 464, 472, 472, 472, 478, 478, 478, 484, 484, 500, 500, 500, 530, 530, 559, 559, 559, 566, 566, 566, 602, 619, 626], "ζ = 1/2*": [87, 90, 134, 143, 160, 164, 168, 181, 185, 185, 194, 222, 226, 269, 276, 279, 283, 345, 443, 447, 455, 467, 468, 481, 485, 493, 506, 516, 519, 527, 529, 532, 536, 550, 552, 553, 561, 565, 582, 594, 605, 622], "ζ = 1": [118, 118, 134, 134, 159, 159, 167, 167, 218, 218, 224, 224, 231, 231, 233, 233, 318, 318, 443, 443, 468, 468, 470, 470, 498, 498, 507, 507, 507, 507, 537, 537, 538, 538, 549, 549, 572, 572, 595, 595, 602, 602]}, "(ζ, ζ, ζ)": {"ζ = 0": [0, 0, 0, 170, 170, 170, 176, 176, 184, 184, 184, 184, 289, 289, 301, 301, 302, 386, 464, 464, 472, 472, 472, 478, 478, 478, 484, 484, 500, 500, 500, 530, 530, 559, 559, 559, 566, 566, 566, 602, 619, 626], "ζ = 1/4*": [49, 49, 107, 154, 154, 166, 176, 178, 178, 190, 197, 197, 271, 271, 282, 296, 296, 367, 449, 449, 455, 465, 465, 484, 484, 497, 497, 498, 511, 518, 518, 533, 533, 557, 557, 560, 562, 562, 572, 595, 615, 626], "ζ = 1/2": [92, 92, 125, 125, 159, 167, 175, 175, 182, 195, 220, 220, 237, 237, 239, 295, 295, 355, 447, 448, 448, 455, 455, 492, 492, 509, 509, 509, 527, 527, 528, 530, 530, 547, 555, 555, 561, 561, 579, 599, 602, 628]}}, "density_of_states": {"bin_width_cm-1": 40, "percent_of_modes": [0, 1, 3, 7, 12, 7, 6, 4, 2, 0, 0, 13, 14, 16, 10, 4]}, "mean_frequency_cm-1": 385, "mean_frequency_by_element_cm-1": {"Zn": 179, "Rh": 264, "O": 497}, "debye_temperature_of_the_mean_frequency_K": 739, "widest_gap_cm-1": 55, "branch_groups": [{"branches": 18, "range_cm-1": [0, 386], "kinetic_energy_percent": {"Rh": 56, "Zn": 33, "O": 11}}, {"branches": 24, "range_cm-1": [441, 628], "kinetic_energy_percent": {"O": 92}}], "zero_point_energy_meV_per_atom": 71.6, "vibrational_free_energy_meV_per_atom": {"50 K": 72, "100 K": 70, "200 K": 64, "298 K": 50, "600 K": -27, "1000 K": -184}, "vibrational_entropy_J_per_K_mol_atoms": {"50 K": 0.7, "100 K": 3.4, "200 K": 10.2, "298 K": 16.7, "600 K": 31.4, "1000 K": 43.5}, "isochoric_heat_capacity_J_per_K_mol_atoms": {"50 K": 1.9, "100 K": 6.2, "200 K": 13.9, "298 K": 18.4, "600 K": 23.0, "1000 K": 24.2}, "isochoric_specific_heat_at_298_K_J_per_g_K": 0.385, "mean_on_site_force_constant_N_per_m": {"Zn": 142, "Rh": 519, "O": 244}, "rms_displacement_along_one_axis_at_298_K_Å": {"Zn": 0.073, "Rh": 0.053, "O": 0.068}, "rms_displacement_along_one_axis_at_0_K_Å": {"Zn": 0.04, "Rh": 0.029, "O": 0.049}}, "structure": {"origin_choice": 2, "cell": {"a": 8.521}, "sites": [["Zn", "8a", 0.125, 0.125, 0.125], ["Rh", "16d", 0.5, 0.5, 0.5], ["O", "32e", 0.2599, 0.2599, 0.2599]], "relaxed_in": "r²SCAN", "starting_structure": "a measured one from the Crystallography Open Database"}, "ground_state": {"method": "r²SCAN", "program": "dft", "energy_above_hull_meV_per_atom": 0, "magnetic_order": "none"}, "notes_on_the_results": {"notes": ["The zone's boundary is listed only where a wave doubles the cell. The softest mode there has 64% of its kinetic energy on Rh, 20% on O and 17% on Zn, and moves the atoms mostly across the wavevector."]}, "run_times": {"this_property": ["r²SCAN single point (14 atoms, 6×6×6 k-mesh): 10 s on 4 vCPUs (AMD EPYC).", "r²SCAN single point, 14 runs: from 11 s (14 atoms, 6×6×6 k-mesh) to 38 s (28 atoms, 108 k-points) on 16 vCPUs (AMD EPYC), summing to 6.1 min.", "r²SCAN DFPT permittivity and Born charges with their ground state (14 atoms, 5×5×5 k-mesh, further k-points of its own for the field's response): 18 s on 16 vCPUs (AMD EPYC).", "phonopy, phonon spectrum and thermal properties from given force constants (14 atoms): 8 s on 4 vCPUs (Intel Xeon).", "phonopy, phonon density of states from given force constants (14 atoms): 4 s on 4 vCPUs (Intel Xeon).", "phonopy, phonon dispersion from given force constants (14 atoms): 2 s on 4 vCPUs (Intel Xeon).", "Together these used 1.7 vCPU-hours."]}}